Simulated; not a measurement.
{"series": "Responses to fields and strains: AlN with n In on cation sites, in a cell of 48 formula units, stress-free", "what_changes": "the number n", "about": "These values are gathered from the members' own records, and the series may have further members that aren't given here. A pair of members is compared in the methods that have both. The methods disagree on it if two put it in opposite orders, each by more than any stated margin, and it's otherwise too close to tell if one is within that margin. Signs are counted likewise. A percentage is null where the mean size is within the margin. Agreement between methods doesn't show that they're right.", "quantities": [{"quantity": "the wurtzite phase's static permittivity along c", "methods_and_checks": ["DFT, for one domain at 0 K, from structures that the learned potential PET-MAD proposed. Each functional has its own relaxations. Against measurements, the static permittivity of stress-free cells in r²SCAN+rVV10 had errors of −35 to +15% (9 values) in AlN and its alloys."], "members": [{"member": "n = 0 (Al48N48)", "r²SCAN+rVV10": 9.15, "r²SCAN": 9.17, "PBEsol": 9.79, "LDA": 9.53, "HSE06": 9.15}, {"member": "n = 2 (Al46In2N48)", "r²SCAN+rVV10": 9.3, "r²SCAN": 9.33, "PBEsol": 9.95, "LDA": 9.68, "HSE06": 9.28}, {"member": "n = 4 (Al44In4N48)", "r²SCAN+rVV10": 9.46, "r²SCAN": 9.5, "PBEsol": 10.12, "LDA": 9.83, "HSE06": 9.42}, {"member": "n = 8 (Al40In8N48)", "r²SCAN+rVV10": 9.78, "r²SCAN": 9.82, "PBEsol": 10.43, "LDA": 10.12, "HSE06": 9.69}, {"member": "n = 12 (Al36In12N48)", "r²SCAN+rVV10": 10.15, "r²SCAN": 10.2, "PBEsol": 10.82, "LDA": 10.47, "HSE06": 10.0}, {"member": "n = 16 (Al32In16N48)", "r²SCAN+rVV10": 10.43, "r²SCAN": 10.49, "PBEsol": 11.14, "LDA": 10.75, "HSE06": 10.23}, {"member": "n = 20 (Al28In20N48)", "r²SCAN+rVV10": 10.76, "r²SCAN": 10.83, "PBEsol": 11.52, "LDA": 11.1, "HSE06": 10.49}, {"member": "n = 24 (Al24In24N48)", "r²SCAN+rVV10": 11.2, "r²SCAN": 11.27, "PBEsol": 12.02, "LDA": 11.54, "HSE06": 10.85}], "agreement": {"margin": 0.05, "all methods": {"on_each_member's_sign": {"agree": 8, "disagree": 0}, "on_each_pair's_order": {"agree": 28, "disagree": 0}}, "r²SCAN against r²SCAN+rVV10": {"on_each_member's_sign": {"agree": 8, "disagree": 0}, "on_each_pair's_order": {"agree": 28, "disagree": 0}, "mean_difference": 0.0475, "mean_absolute_difference_as_percent_of_the_mean_size": 0.5, "mean_absolute_difference_in_changes_between_members_as_percent_of_their_mean_size": 2.5}, "PBEsol against r²SCAN+rVV10": {"on_each_member's_sign": {"agree": 8, "disagree": 0}, "on_each_pair's_order": {"agree": 28, "disagree": 0}, "mean_difference": 0.695, "mean_absolute_difference_as_percent_of_the_mean_size": 6.9, "mean_absolute_difference_in_changes_between_members_as_percent_of_their_mean_size": 8.0}, "LDA against r²SCAN+rVV10": {"on_each_member's_sign": {"agree": 8, "disagree": 0}, "on_each_pair's_order": {"agree": 28, "disagree": 0}, "mean_difference": 0.349, "mean_absolute_difference_as_percent_of_the_mean_size": 3.5, "mean_absolute_difference_in_changes_between_members_as_percent_of_their_mean_size": 3.2}, "HSE06 against r²SCAN+rVV10": {"on_each_member's_sign": {"agree": 8, "disagree": 0}, "on_each_pair's_order": {"agree": 28, "disagree": 0}, "mean_difference": -0.14, "mean_absolute_difference_as_percent_of_the_mean_size": 1.4, "mean_absolute_difference_in_changes_between_members_as_percent_of_their_mean_size": 17.0}}}, {"quantity": "the wurtzite phase's e33, in C/m²", "methods_and_checks": ["DFT, for one domain at 0 K, from structures that the learned potential PET-MAD proposed. Each functional has its own relaxations. Against measurements, the constants e of stress-free cells in r²SCAN+rVV10 had errors of −13 to +24% (14 values) in AlN and its alloys."], "members": [{"member": "n = 0 (Al48N48)", "r²SCAN+rVV10": 1.51, "r²SCAN": 1.46, "PBEsol": 1.59, "LDA": 1.64, "HSE06": 1.53}, {"member": "n = 2 (Al46In2N48)", "r²SCAN+rVV10": 1.47, "r²SCAN": 1.42, "PBEsol": 1.53, "LDA": 1.59, "HSE06": 1.49}, {"member": "n = 4 (Al44In4N48)", "r²SCAN+rVV10": 1.44, "r²SCAN": 1.39, "PBEsol": 1.49, "LDA": 1.55, "HSE06": 1.45}, {"member": "n = 8 (Al40In8N48)", "r²SCAN+rVV10": 1.37, "r²SCAN": 1.32, "PBEsol": 1.4, "LDA": 1.45, "HSE06": 1.37}, {"member": "n = 12 (Al36In12N48)", "r²SCAN+rVV10": 1.36, "r²SCAN": 1.3, "PBEsol": 1.37, "LDA": 1.42, "HSE06": 1.34}, {"member": "n = 16 (Al32In16N48)", "r²SCAN+rVV10": 1.31, "r²SCAN": 1.26, "PBEsol": 1.3, "LDA": 1.35, "HSE06": 1.28}, {"member": "n = 20 (Al28In20N48)", "r²SCAN+rVV10": 1.29, "r²SCAN": 1.24, "PBEsol": 1.27, "LDA": 1.32, "HSE06": 1.26}, {"member": "n = 24 (Al24In24N48)", "r²SCAN+rVV10": 1.33, "r²SCAN": 1.27, "PBEsol": 1.28, "LDA": 1.34, "HSE06": 1.28}], "agreement": {"margin": 0.015, "all methods": {"on_each_member's_sign": {"agree": 8, "disagree": 0}, "on_each_pair's_order": {"agree": 25, "disagree": 1, "too_close_to_tell": 2}}, "r²SCAN against r²SCAN+rVV10": {"on_each_member's_sign": {"agree": 8, "disagree": 0}, "on_each_pair's_order": {"agree": 26, "disagree": 0, "too_close_to_tell": 2}, "mean_difference": -0.0525, "mean_absolute_difference_as_percent_of_the_mean_size": 3.8, "mean_absolute_difference_in_changes_between_members_as_percent_of_their_mean_size": 4.5}, "PBEsol against r²SCAN+rVV10": {"on_each_member's_sign": {"agree": 8, "disagree": 0}, "on_each_pair's_order": {"agree": 25, "disagree": 1, "too_close_to_tell": 2}, "mean_difference": 0.0187, "mean_absolute_difference_as_percent_of_the_mean_size": 2.8, "mean_absolute_difference_in_changes_between_members_as_percent_of_their_mean_size": 56.3}, "LDA against r²SCAN+rVV10": {"on_each_member's_sign": {"agree": 8, "disagree": 0}, "on_each_pair's_order": {"agree": 26, "disagree": 0, "too_close_to_tell": 2}, "mean_difference": 0.0725, "mean_absolute_difference_as_percent_of_the_mean_size": 5.2, "mean_absolute_difference_in_changes_between_members_as_percent_of_their_mean_size": 56.7}, "HSE06 against r²SCAN+rVV10": {"on_each_member's_sign": {"agree": 8, "disagree": 0}, "on_each_pair's_order": {"agree": 26, "disagree": 0, "too_close_to_tell": 2}, "mean_difference": -0.01, "mean_absolute_difference_as_percent_of_the_mean_size": 1.6, "mean_absolute_difference_in_changes_between_members_as_percent_of_their_mean_size": 32.8}}}, {"quantity": "the wurtzite phase's d33 with its plane clamped, in pm/V", "methods_and_checks": ["DFT, for one domain at 0 K, from structures that the learned potential PET-MAD proposed. Each functional has its own relaxations. Against measurements, the constants d of stress-free cells in r²SCAN+rVV10 had errors of −22 to +28% (9 values) in AlN and its alloys."], "members": [{"member": "n = 0 (Al48N48)", "r²SCAN+rVV10": 3.92, "r²SCAN": 3.81, "PBEsol": 4.48, "LDA": 4.43, "HSE06": 4.02}, {"member": "n = 2 (Al46In2N48)", "r²SCAN+rVV10": 3.87, "r²SCAN": 3.76, "PBEsol": 4.38, "LDA": 4.33, "HSE06": 3.95}, {"member": "n = 4 (Al44In4N48)", "r²SCAN+rVV10": 3.87, "r²SCAN": 3.75, "PBEsol": 4.32, "LDA": 4.27, "HSE06": 3.92}, {"member": "n = 8 (Al40In8N48)", "r²SCAN+rVV10": 3.8, "r²SCAN": 3.67, "PBEsol": 4.14, "LDA": 4.1, "HSE06": 3.79}, {"member": "n = 12 (Al36In12N48)", "r²SCAN+rVV10": 3.92, "r²SCAN": 3.79, "PBEsol": 4.2, "LDA": 4.14, "HSE06": 3.87}, {"member": "n = 16 (Al32In16N48)", "r²SCAN+rVV10": 3.93, "r²SCAN": 3.79, "PBEsol": 4.14, "LDA": 4.08, "HSE06": 3.84}, {"member": "n = 20 (Al28In20N48)", "r²SCAN+rVV10": 4.03, "r²SCAN": 3.89, "PBEsol": 4.2, "LDA": 4.13, "HSE06": 3.91}, {"member": "n = 24 (Al24In24N48)", "r²SCAN+rVV10": 4.4, "r²SCAN": 4.23, "PBEsol": 4.48, "LDA": 4.39, "HSE06": 4.2}], "agreement": {"margin": 0.05, "all methods": {"on_each_member's_sign": {"agree": 8, "disagree": 0}, "on_each_pair's_order": {"agree": 9, "disagree": 5, "too_close_to_tell": 14}}, "r²SCAN against r²SCAN+rVV10": {"on_each_member's_sign": {"agree": 8, "disagree": 0}, "on_each_pair's_order": {"agree": 18, "disagree": 0, "too_close_to_tell": 10}, "mean_difference": -0.131, "mean_absolute_difference_as_percent_of_the_mean_size": 3.3, "mean_absolute_difference_in_changes_between_members_as_percent_of_their_mean_size": 12.2}, "PBEsol against r²SCAN+rVV10": {"on_each_member's_sign": {"agree": 8, "disagree": 0}, "on_each_pair's_order": {"agree": 12, "disagree": 5, "too_close_to_tell": 11}, "mean_difference": 0.325, "mean_absolute_difference_as_percent_of_the_mean_size": 8.2, "mean_absolute_difference_in_changes_between_members_as_percent_of_their_mean_size": 112.7}, "LDA against r²SCAN+rVV10": {"on_each_member's_sign": {"agree": 8, "disagree": 0}, "on_each_pair's_order": {"agree": 9, "disagree": 5, "too_close_to_tell": 14}, "mean_difference": 0.266, "mean_absolute_difference_as_percent_of_the_mean_size": 6.8, "mean_absolute_difference_in_changes_between_members_as_percent_of_their_mean_size": 121.0}, "HSE06 against r²SCAN+rVV10": {"on_each_member's_sign": {"agree": 8, "disagree": 0}, "on_each_pair's_order": {"agree": 13, "disagree": 3, "too_close_to_tell": 12}, "mean_difference": -0.03, "mean_absolute_difference_as_percent_of_the_mean_size": 2.2, "mean_absolute_difference_in_changes_between_members_as_percent_of_their_mean_size": 68.7}}}, {"quantity": "the wurtzite phase's thickness coupling kt², in %", "methods_and_checks": ["DFT, for one domain at 0 K, from structures that the learned potential PET-MAD proposed. Each functional has its own relaxations. Against measurements, the coupling of stress-free cells in r²SCAN+rVV10 had errors of −4 to +94% (7 values) in AlN and its alloys."], "members": [{"member": "n = 0 (Al48N48)", "r²SCAN+rVV10": 6.8, "r²SCAN": 6.4, "PBEsol": 7.6, "LDA": 7.9, "HSE06": 7.1}, {"member": "n = 2 (Al46In2N48)", "r²SCAN+rVV10": 6.5, "r²SCAN": 6.1, "PBEsol": 7.1, "LDA": 7.4, "HSE06": 6.7}, {"member": "n = 4 (Al44In4N48)", "r²SCAN+rVV10": 6.2, "r²SCAN": 5.9, "PBEsol": 6.7, "LDA": 7.1, "HSE06": 6.4}, {"member": "n = 8 (Al40In8N48)", "r²SCAN+rVV10": 5.7, "r²SCAN": 5.3, "PBEsol": 5.9, "LDA": 6.2, "HSE06": 5.7}, {"member": "n = 12 (Al36In12N48)", "r²SCAN+rVV10": 5.6, "r²SCAN": 5.2, "PBEsol": 5.6, "LDA": 6.0, "HSE06": 5.5}, {"member": "n = 16 (Al32In16N48)", "r²SCAN+rVV10": 5.3, "r²SCAN": 4.9, "PBEsol": 5.2, "LDA": 5.5, "HSE06": 5.2}, {"member": "n = 20 (Al28In20N48)", "r²SCAN+rVV10": 5.2, "r²SCAN": 4.8, "PBEsol": 5.0, "LDA": 5.3, "HSE06": 5.0}, {"member": "n = 24 (Al24In24N48)", "r²SCAN+rVV10": 5.6, "r²SCAN": 5.1, "PBEsol": 5.1, "LDA": 5.4, "HSE06": 5.3}], "agreement": {"margin": 0.15, "all methods": {"on_each_member's_sign": {"agree": 8, "disagree": 0}, "on_each_pair's_order": {"agree": 22, "disagree": 0, "too_close_to_tell": 6}}, "r²SCAN against r²SCAN+rVV10": {"on_each_member's_sign": {"agree": 8, "disagree": 0}, "on_each_pair's_order": {"agree": 24, "disagree": 0, "too_close_to_tell": 4}, "mean_difference": -0.4, "mean_absolute_difference_as_percent_of_the_mean_size": 6.8, "mean_absolute_difference_in_changes_between_members_as_percent_of_their_mean_size": 7.3}, "PBEsol against r²SCAN+rVV10": {"on_each_member's_sign": {"agree": 8, "disagree": 0}, "on_each_pair's_order": {"agree": 22, "disagree": 0, "too_close_to_tell": 6}, "mean_difference": 0.162, "mean_absolute_difference_as_percent_of_the_mean_size": 6.2, "mean_absolute_difference_in_changes_between_members_as_percent_of_their_mean_size": 79.1}, "LDA against r²SCAN+rVV10": {"on_each_member's_sign": {"agree": 8, "disagree": 0}, "on_each_pair's_order": {"agree": 22, "disagree": 0, "too_close_to_tell": 6}, "mean_difference": 0.488, "mean_absolute_difference_as_percent_of_the_mean_size": 9.2, "mean_absolute_difference_in_changes_between_members_as_percent_of_their_mean_size": 80.1}, "HSE06 against r²SCAN+rVV10": {"on_each_member's_sign": {"agree": 8, "disagree": 0}, "on_each_pair's_order": {"agree": 23, "disagree": 0, "too_close_to_tell": 5}, "mean_difference": 0.0, "mean_absolute_difference_as_percent_of_the_mean_size": 3.0, "mean_absolute_difference_in_changes_between_members_as_percent_of_their_mean_size": 37.7}}}, {"quantity": "the wurtzite phase's C33, in GPa", "methods_and_checks": ["DFT, for one domain at 0 K, from structures that the learned potential PET-MAD proposed. Each functional has its own relaxations. Against measurements, the stiffness of stress-free cells in r²SCAN+rVV10 had errors of −16 to +14% (19 values) in AlN and its alloys."], "members": [{"member": "n = 0 (Al48N48)", "r²SCAN+rVV10": 384.0, "r²SCAN": 384.0, "PBEsol": 354.0, "LDA": 371.0, "HSE06": 381.0}, {"member": "n = 2 (Al46In2N48)", "r²SCAN+rVV10": 379.0, "r²SCAN": 378.0, "PBEsol": 350.0, "LDA": 367.0, "HSE06": 376.0}, {"member": "n = 4 (Al44In4N48)", "r²SCAN+rVV10": 372.0, "r²SCAN": 371.0, "PBEsol": 345.0, "LDA": 362.0, "HSE06": 370.0}, {"member": "n = 8 (Al40In8N48)", "r²SCAN+rVV10": 361.0, "r²SCAN": 359.0, "PBEsol": 337.0, "LDA": 355.0, "HSE06": 360.0}, {"member": "n = 12 (Al36In12N48)", "r²SCAN+rVV10": 346.0, "r²SCAN": 344.0, "PBEsol": 325.0, "LDA": 343.0, "HSE06": 347.0}, {"member": "n = 16 (Al32In16N48)", "r²SCAN+rVV10": 333.0, "r²SCAN": 331.0, "PBEsol": 315.0, "LDA": 332.0, "HSE06": 335.0}, {"member": "n = 20 (Al28In20N48)", "r²SCAN+rVV10": 320.0, "r²SCAN": 318.0, "PBEsol": 303.0, "LDA": 320.0, "HSE06": 322.0}, {"member": "n = 24 (Al24In24N48)", "r²SCAN+rVV10": 301.0, "r²SCAN": 299.0, "PBEsol": 287.0, "LDA": 304.0, "HSE06": 305.0}], "agreement": {"margin": 1.5, "all methods": {"on_each_member's_sign": {"agree": 8, "disagree": 0}, "on_each_pair's_order": {"agree": 28, "disagree": 0}}, "r²SCAN against r²SCAN+rVV10": {"on_each_member's_sign": {"agree": 8, "disagree": 0}, "on_each_pair's_order": {"agree": 28, "disagree": 0}, "mean_difference": -1.5, "mean_absolute_difference_as_percent_of_the_mean_size": 0.4, "mean_absolute_difference_in_changes_between_members_as_percent_of_their_mean_size": 2.2}, "PBEsol against r²SCAN+rVV10": {"on_each_member's_sign": {"agree": 8, "disagree": 0}, "on_each_pair's_order": {"agree": 28, "disagree": 0}, "mean_difference": -22.5, "mean_absolute_difference_as_percent_of_the_mean_size": 6.4, "mean_absolute_difference_in_changes_between_members_as_percent_of_their_mean_size": 20.0}, "LDA against r²SCAN+rVV10": {"on_each_member's_sign": {"agree": 8, "disagree": 0}, "on_each_pair's_order": {"agree": 28, "disagree": 0}, "mean_difference": -5.25, "mean_absolute_difference_as_percent_of_the_mean_size": 1.7, "mean_absolute_difference_in_changes_between_members_as_percent_of_their_mean_size": 20.0}, "HSE06 against r²SCAN+rVV10": {"on_each_member's_sign": {"agree": 8, "disagree": 0}, "on_each_pair's_order": {"agree": 28, "disagree": 0}, "mean_difference": 0.0, "mean_absolute_difference_as_percent_of_the_mean_size": 0.6, "mean_absolute_difference_in_changes_between_members_as_percent_of_their_mean_size": 8.7}}}]}